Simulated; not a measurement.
{"formula": "ZnGa8", "space_group": "I4/mmm", "property": "relaxed structure and formation energy", "method": {"name": "r²SCAN", "program": "dft", "known_error": "On alloys and other crystals with few anions or none in our tests, it missed measured formation enthalpies by 0.05 eV per atom and volumes by 1.5% on average. Its competing phases and elements may have used any of our builds. Put on one zero, their energies agreed within 0.13 meV per atom in nine of ten, but about one magnetic run in fifty ended in another state."}, "notes": ["A learned potential took the relaxation's first steps, and DFT finished it. No distortion of lower symmetry was looked for, except any that an order of spins or orbitals brings, so the crystal may be unstable against one.", "The hull is built from a list of measured and predicted phases of these elements, in the same method. Most of those were relaxed by a learned potential and then loosely by DFT, which in a few left the potential's cell as it was.", "The states at the Fermi level are averaged over about 0.1 eV.", "A label such as Ga1 counts that element's sites, in the structure's order.", "The formation energy is relative to hcp Zn and α-Ga."], "structure": {"cell": {"a": 8.733, "c": 4.11}, "sites": [["Zn", "2a", 0, 0, 0], ["Ga", "8h", 0.3366, 0.3366, 0], ["Ga", "8i", 0.33, 0, 0]], "relaxed_in": "r²SCAN", "before_relaxation": {"source": "a guess, made by putting other elements into a known structure and scaling its cell", "space_group": "I4/mmm", "cell": {"a": 8.836, "c": 4.266}, "sites": [["Zn", "2a", 0, 0, 0], ["Ga", "8h", 0.3341, 0.3341, 0], ["Ga", "8i", 0.3322, 0, 0]]}}, "values": {"formation_energy_eV_per_atom": 0.134, "energy_above_hull_meV_per_atom": 134, "cohesive_energy_eV_per_atom": 2.55, "band_gap_eV": 0.0, "states_at_fermi_level_per_eV_per_atom": 0.34, "unenhanced_sommerfeld_coefficient_mJ_per_K2_per_mol_of_atoms": 0.81, "density_g_per_cm3": 6.6, "volume_Å3_per_atom": 17.42, "magnetic_order": "none", "dimensions_of_bonding": 3, "is_polar": false, "nearest_neighbours_Å": {"Ga–Ga": 2.85, "Zn–Ga": 2.88}, "neighbours": {"Zn": "12 Ga at 2.88 Å [cuboctahedron]", "Ga1": "10 Ga at 2.85 to 2.97 Å and 2 Zn at 2.88 Å [cuboctahedron]", "Ga2": "1 Zn at 2.88 Å and 11 Ga (4 at 2.89, 6 at 2.94 and 1 at 2.97 Å) [cuboctahedron]"}, "lowest_mixture_of_other_formulas": [{"formula": "Ga", "share_of_atoms": 0.889}, {"formula": "Zn", "share_of_atoms": 0.111}], "energy_above_that_mixture_meV_per_atom": 134}, "notes_on_the_results": {"notes": ["Another structure of this formula, one from Alexandria in space group I4/mmm too, lies 5 meV per atom above the crystal, which counts as a tie, and has nearly the same volume.", "No moments survive from a start with parallel spins."]}, "run_times": {"relaxation_and_ground_state": ["The learned potential PET-MAD, first guess at the structure, which DFT may not use (9 atoms): 11 s on 4 vCPUs (AMD EPYC).", "r²SCAN single point, 3 runs (9 atoms): from 7 s (192 k-points, light settings) to 10 s (192 k-points, spin-polarised, light settings) on 4 vCPUs (AMD EPYC), summing to 27 s.", "r²SCAN relaxation, 2 runs (9 atoms): 7 s (320 k-points, 8 steps) and 14 s (648 k-points, 10 steps) on 16 vCPUs (AMD EPYC).", "r²SCAN single point with band energies (9 atoms, 320 k-points, bands at 145 k-points): 8 s on 16 vCPUs (AMD EPYC).", "Together these used 10 vCPU-minutes."]}}